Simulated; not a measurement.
{"title": "Diffusion of Os through RuAl, by Ru vacancies", "series": ["Guests in RuAl, on the Ru site", "Os in intermetallic compounds, on a host atom's site"], "method": "Plane-wave PAW DFT in our DFT code, in a neutral periodic cell of the ideal crystal, of fixed size, at 0 K, with no zero-point energy or spin–orbit coupling. The learned potential PET-MAD-S 1.6 proposed starting structures, and gives none of the values. r²SCAN relaxed them with quicker settings: a 2×2×2 k-mesh, a smearing of 0.2 eV, coarser grids, larger cores for a host's late metals, and plane waves that fade out around 390 eV. r²SCAN's energies are single points at those structures, on a 5×5×5 mesh (interpolated from a coarser one) with that cutoff at 570 eV and a search for lower electronic and magnetic states, and are extrapolated from a smearing of 0.1 eV to none. PBEsol, RPBE and optB86b-vdW gave single points on the coarse mesh, with spin only where r²SCAN has moments and with those structures stretched to each one's own lattice, and take r²SCAN's correction for the mesh.", "search": "The potential found 12 forms and tried 49 paths between them. r²SCAN then made 14 relaxations, screened the saddles that could matter by single points, and made 5 climbing-image elastic bands, from bent starts. No saddle's vibrations were calculated. The search allows one vacancy, within 5.4 Å of the guest, and at most one host atom on a wrong site, so it leaves out clusters of vacancies. This is diffusion through the perfect lattice, while in a real film grain boundaries are often much faster.", "definitions": "The migration barrier is the highest saddle of the lowest path found on which the guest can travel without end, over the defect's lowest form. The pair has to travel as a whole, so the vacancy must also get round the guest, or leave it and come back. A binding energy is positive where the two attract. The activation energies are the highest saddle over the lone guest on its site, with and without the cost of making the vacancy, and hold at low temperature while few guests are paired. But where a vacancy costs less than the binding energy, most guests on these sites are paired in equilibrium, so the one with equilibrium vacancies counts from the pair, and equals the migration barrier. Clusters aren't allowed for. A guest that prefers another sort of site has to pay that difference too. A removed host atom goes to a reservoir at either of two limits. Each is where the host meets that pure element (hexagonal close-packed Ru; face-centred cubic Al) or, if that comes first, where the other element's vacancies cost nothing. Each method has its own limits, which are named as in r²SCAN. These are outer bounds, which ignore antisites, the host's other compounds and any that the guest would form. A relaxation volume is by how much the defect would swell a free crystal, and directions are on the conventional cell's three axes.", "known_errors": "Against measurements, the main method's activation energies with equilibrium vacancies, taken at a pure element's chemical potential or midway between the two and not at these records' narrower limits, were 51% off on average (2.25 eV, and at worst 101% too high, for Mo in MoSi₂) for 10 cases in TiC, ZrC, NbC, NiAl, MoSi₂, TiSi₂, CoSi₂ and TiN, and 9 were too high. That misses our mark for the values. The other functionals erred alike. The cell's size and the search's limits explain a part. The rest, which wasn't tested, is probably that real samples are off stoichiometry, and diffuse by clusters of defects or along boundaries. So diffusion in a real film may be many decades faster. The barrier wasn't checked apart from the other terms. In tests, a final mesh 1.6 times as dense moved 9 barriers by 0.01 eV on average (0.4% of their size, and 0.03 eV at most), and 21 vacancies' formation energies by 0.03 eV on average (1.4% of their size, and 0.13 eV at most). Cells of twice the size moved 14 barriers by 0.09 eV on average (3.0% of their size, and 0.39 eV at most), and 12 vacancies' formation energies by 0.07 eV on average (2.3% of their size, and 0.29 eV at most). VASP in our DFT code's place moved 7 barriers by 0.01 eV on average (0.3% of their size, and 0.02 eV at most), and 4 vacancies' formation energies by 0.01 eV on average (0.3% of their size, and 0.02 eV at most). The search can miss a lower path or form. Of 53 routes that a test searched again, twice as hard and with other potentials, 4 ended with a saddle or a resting form over 0.1 eV lower, and 2 with one that much higher, by up to 23% of the barrier. Binding energies are less sure in proportion. The denser mesh moved 7 of them by 0.03 eV on average (9% of their size, and 0.06 eV at most), and the larger cells moved 10 by 0.04 eV (10%, and 0.14 eV at most).", "host": {"name": "RuAl", "structure": "CsCl type", "space_group": "Pm-3m (221)", "r²SCAN lattice constants, Å": [2.983, 2.983, 2.983], "r²SCAN bulk modulus, GPa": 220, "supercell": "108 sites, at least 12.66 Å from their images", "formation energy, eV per atom": {"r²SCAN": -0.71, "PBEsol": -0.63, "RPBE": -0.63, "optB86b-vdW": -0.63}, "r²SCAN mean Bader charges, e": {"Ru": -2.12, "Al": 2.12}, "r²SCAN chemical potentials, in eV from the pure elements'": {"Ru-rich": {"Ru": 0.0, "Al": -1.42}, "Al-rich": {"Ru": -1.42, "Al": 0.0}}}, "values": {"migration barrier, eV": {"r²SCAN": 2.48, "PBEsol": 2.68, "RPBE": 2.39, "optB86b-vdW": 2.47}, "vacancy's formation energy, eV": {"against pure Ru": {"r²SCAN": 1.78, "PBEsol": 1.77, "RPBE": 1.62, "optB86b-vdW": 1.69}, "Ru-rich": {"r²SCAN": 1.78, "PBEsol": 1.77, "RPBE": 1.62, "optB86b-vdW": 1.69}, "Al-rich": {"r²SCAN": 0.35, "PBEsol": 0.51, "RPBE": 0.35, "optB86b-vdW": 0.44}}, "activation energy with equilibrium vacancies, eV": {"Ru-rich": {"r²SCAN": 4.26, "PBEsol": 4.44, "RPBE": 4.01, "optB86b-vdW": 4.16}, "Al-rich": {"r²SCAN": 2.83, "PBEsol": 3.19, "RPBE": 2.74, "optB86b-vdW": 2.91}}, "binding energy of the lowest pair, eV": {"r²SCAN": 0.0, "PBEsol": 0.0, "RPBE": 0.0, "optB86b-vdW": 0.0}, "activation energy at a fixed concentration of vacancies, eV": {"r²SCAN": 2.48, "PBEsol": 2.67, "RPBE": 2.39, "optB86b-vdW": 2.47}, "r²SCAN binding energy of a pair 5.17 Å apart, eV": 0.0, "the path's highest hop that moves the guest": {"in which": "the guest moves 3.03 Å", "its top over the lowest pair, eV": {"r²SCAN": 2.48, "PBEsol": 2.68, "RPBE": 2.39, "optB86b-vdW": 2.47}}, "directions": "That barrier is for travel in all three dimensions.", "agreement": "r²SCAN, PBEsol, RPBE and optB86b-vdW put the migration barrier from 2.39 to 2.68 eV, a spread of 12% of r²SCAN's value."}, "rates": {"about": "Each is log₁₀ of a rate in s⁻¹, as ν exp(−E/kT) with that functional's energy. ν is 2.6 THz, the frequency in a sine-shaped well of the limiting hop's r²SCAN height, length and mass. That leaves out the entropy and the number of equivalent hops, which can add two or more decades, and an error of 0.1 eV is 0.75 decades at 400 °C.", "one pair's passages over the highest saddle": {"100 °C": {"r²SCAN": -21.1, "PBEsol": -23.7, "RPBE": -19.9, "optB86b-vdW": -20.9}, "400 °C": {"r²SCAN": -6.1, "PBEsol": -7.6, "RPBE": -5.5, "optB86b-vdW": -6.1}, "800 °C": {"r²SCAN": 0.8, "PBEsol": -0.1, "RPBE": 1.2, "optB86b-vdW": 0.8}}}, "the lowest form, in r²SCAN": {"form": "The guest is on a site of Ru, 0.01 Å from its centre. Empty site: Ru (5.2 Å from the guest).", "guest's nearest atoms' distances, Å": {"Al": [2.59, 2.59, 2.59, 2.59, 2.6, 2.6, 2.6, 2.6], "Ru": [2.97, 2.97, 2.97, 2.98, 2.98, 2.98]}, "guest's Bader charge, e": -2.65, "guest's Bader volume, Å³": 24.5, "guest's moment, μB": 0.0, "relaxation volume, Å³": -1.4, "atoms around the guest (x y z from it, Å)": "Al 1.49 -1.50 -1.50; Al -1.50 1.50 -1.49; Al 1.49 1.50 1.50; Al -1.50 -1.49 1.50; Al 1.49 1.51 -1.50; Al -1.51 -1.49 -1.50; Al 1.49 -1.49 1.52; Al -1.50 1.50 1.50; Ru 2.97 0.00 0.00; Ru 0.00 -2.97 0.00; Ru 0.00 0.00 -2.97; Ru -0.02 2.98 0.02; Ru -0.02 0.02 2.98; Ru -2.98 0.02 0.02"}, "the highest saddle, in r²SCAN": {"on a hop in which": "the guest moves 3.03 Å", "guest's nearest atoms' distances, Å": {"Al": [2.4, 2.4, 2.4, 2.4]}, "guest's Bader charge, e": -1.99, "guest's Bader volume, Å³": 27.0, "guest's moment, μB": 0.0, "relaxation volume, Å³": 2.1, "atoms around the guest (x y z from it, Å)": "Al 1.70 1.70 0.00; Al 1.70 -1.70 0.00; Al -1.70 1.70 0.00; Al -1.70 -1.70 0.00; Ru 2.94 0.00 -1.45; Ru 2.94 0.00 1.45; Ru 0.00 2.94 -1.45; Ru 0.00 2.94 1.45; Ru 0.00 -2.95 -1.45; Ru 0.00 -2.95 1.45; Ru -2.95 0.00 -1.45; Ru -2.95 0.00 1.45"}, "path": {"about": "Energies here are r²SCAN's with the quicker settings, over form A, which is the lowest with the final ones. These hops can be repeated without end, and each round advances the guest by 1.72 Å along [1 1 1] on average.", "forms": {"A": {"energy, eV": 0.0, "form": "The guest is on a site of Ru, 0.01 Å from its centre. Empty site: Ru (5.2 Å from the guest)."}, "B": {"energy, eV": 0.0, "form": "The guest is on a site of Ru, 0.03 Å from its centre. Empty site: Ru (4.2 Å from the guest)."}, "C": {"energy, eV": 0.03, "form": "The guest is on a site of Ru, 0.02 Å from its centre. Empty site: Ru (3.0 Å from the guest)."}}, "hops": [{"from": "A", "to": "B", "in which": "an atom of Ru moves 2.98 Å", "top, eV": 1.98}, {"from": "B", "to": "C", "in which": "an atom of Ru moves 2.99 Å", "top, eV": 1.98}, {"from": "C", "to": "C", "in which": "the guest moves 3.03 Å", "top, eV": 2.53}, {"from": "C", "to": "B", "in which": "an atom of Ru moves 2.99 Å", "top, eV": 1.98}, {"from": "B", "to": "A", "in which": "an atom of Ru moves 2.98 Å", "top, eV": 1.98}]}, "run_times": ["r²SCAN relaxation of the perfect supercell, in our DFT code (108 atoms): 33 s on 16 vCPUs (AMD EPYC).", "r²SCAN single points at the full cutoff, on the fine mesh with a search for lower electronic states, and on the coarse mesh, in our DFT code, 2 runs (107 to 108 atoms): 1,801 to 2,179 s each on 16 vCPUs (AMD EPYC).", "single points in PBEsol, RPBE, optB86b-vdW, in our DFT code, 2 runs (107 to 108 atoms): 184 to 215 s each on 8 vCPUs (AMD EPYC, Intel Xeon).", "relaxations of a reference crystal or molecule in each functional, in our DFT code, 8 runs (1 to 2 atoms): 6 to 22 s each on 8 vCPUs (AMD EPYC, Intel Xeon).", "a search for forms and paths with the learned potential PET-MAD-S 1.6, which only proposes structures (107 atoms): 416 s on 8 vCPUs (Intel Xeon).", "a stretch of the search for the lowest path, which is many r²SCAN relaxations and elastic bands, in our DFT code (107 atoms): 138 s on one H100.", "r²SCAN single points at the full cutoff, on the fine mesh with a search for lower electronic states, and on the coarse mesh, in our DFT code, 4 runs (107 to 108 atoms): 53 to 87 s each on one H100.", "single points in PBEsol, RPBE, optB86b-vdW, in our DFT code, 2 runs (107 to 108 atoms): 18 s each on one H100.", "a search for single sites' forms with the learned potential PET-MAD-S 1.6, which only proposes structures, 2 runs (107 to 108 atoms): 45 to 161 s each on 4 vCPUs (AMD EPYC, Intel Xeon).", "r²SCAN relaxations of one site, in our DFT code, 2 runs (107 to 108 atoms): 70 to 97 s each on 8 vCPUs (AMD EPYC, AMD EPYC 9755)."]}